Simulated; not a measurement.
{"formula": "Ba2CaUO6", "space_group": "C2/m", "property": "electric field gradients and quadrupole couplings", "method": {"name": "r²SCAN", "program": "dft", "known_error": "In our tests on 74 crystals, 83 quadrupole couplings of various elements lay typically 10% from the measured ones, and within 25% four times in five, though small ones can be far off."}, "notes": ["The gradients are for atoms at rest. Vzz is the tensor's principal value of largest size. A coupling is the size of eQVzz/h, for the isotope's tabulated quadrupole moment Q (Stone, IAEA, INDC(NDS)-0833, 2021). A site's number counts its element's sites in the structure's order. The gradients are calculated with harder PAW data than usual, which can change the gradients at elements other than U by about a tenth.", "Spin–orbit coupling is left out, which can move the gradients at and beside U. In our tests it moved some heavy elements' by next to nothing, and Bi's in Bi₂Se₃ by over half.", "The remaining notes are on the crystal's structure and ground state.", "Where empty 5f levels set the gap, that in r²SCAN can be far narrower than a hybrid functional's, and we haven't tested it against measurement.", "With spin–orbit coupling a gap in r²SCAN is usually too narrow, so it needn't be nearer the real one than the gap without."], "structure": {"cell": {"a": 10.617, "b": 6.117, "c": 6.193, "beta": 125.52}, "sites": [["Ba", "4i", 0.2502, 0, 0.7431], ["Ca", "2a", 0, 0, 0], ["U", "2d", 0, 0.5, 0.5], ["O", "4i", 0.2652, 0, 0.1902], ["O", "8j", 0.0413, 0.2621, 0.3063]], "relaxed_in": "r²SCAN", "starting_structure": "a calculated one from the Alexandria database"}, "values": {"sites": {"Ba": {"Vzz_1e21_V_per_m2": -6.91, "asymmetry": 0.6, "isotope": "137Ba", "quadrupole_coupling_size_MHz": 39.4, "highest_NQR_line_MHz": 20.9}, "Ca": {"Vzz_1e21_V_per_m2": -0.75, "asymmetry": 0.27, "isotope": "43Ca", "quadrupole_coupling_size_MHz": 0.739, "highest_NQR_line_MHz": 0.157}, "U": {"Vzz_1e21_V_per_m2": -10.9, "asymmetry": 0.64, "Vzz_axis": "at 71° to its shortest bond (to O)"}, "O1": {"Vzz_1e21_V_per_m2": -0.92, "asymmetry": 0.24, "isotope": "17O", "quadrupole_coupling_size_MHz": 0.57, "highest_NQR_line_MHz": 0.169}, "O2": {"Vzz_1e21_V_per_m2": -0.4, "asymmetry": 0.77, "isotope": "17O", "quadrupole_coupling_size_MHz": 0.246, "highest_NQR_line_MHz": 0.067}}}, "ground_state": {"method": "r²SCAN", "program": "dft", "energy_above_hull_meV_per_atom": 0, "magnetic_order": "none"}, "run_times": {"this_property": ["r²SCAN single point with electric field gradients (10 atoms, 6×6×6 k-mesh, 800 eV cutoff): 51 s on 4 vCPUs (Intel Xeon)."]}}